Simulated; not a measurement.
{"formula": "Cu2GeO4", "space_group": "I4_1/amd", "property": "Raman spectrum", "method": {"name": "harmonic modes at Γ, from force constants by displacements in r²SCAN, and Raman tensors by perturbation theory in PBEsol, with Placzek's formula for a powder's areas at 532 nm and 300 K, off resonance", "program": "The DFT code, with our own scripts for the modes, their symmetries and their areas", "known_error": "In our tests on 11 magnets with a gap, ten of them with a U, half of 62 measured Raman lines were met within 1.2%, and nine in ten within 3.8%."}, "notes": ["Strongest means of largest area. Widths aren't calculated, and a narrow line may stand taller.", "At third order the DFT code takes a magnet only in a GGA without a U, whose gap is usually far too narrow, and the response may then be several times too large. So the lines' areas, the permittivity and any longitudinal frequency are unsettled, and nothing that rests on them counts as a value.", "Only a few kinds of bond are examined in naming a mode's motion, so it may also stretch others.", "The magnetic order has less symmetry than the atoms, and the modes are averaged over its domains, so any splitting that it causes is left out.", "Scattering by magnons is left out.", "The remaining notes are on the crystal's structure and ground state.", "r²SCAN can choose the wrong magnetic order, or give one to a crystal that really has none."], "caution": "Some of these results are doubtful; see the notes after them.", "values": {"lines_allowed_by_symmetry": 10, "strongest_line_cm-1": null, "strongest_line_percent_of_area": null, "strongest_line_efficiency_1e-9_per_cm_per_sr": null, "total_efficiency_1e-9_per_cm_per_sr": null, "lines": [{"frequency_cm-1": 151, "symmetry": "B1g", "area_percent_of_strongest": null, "kinetic_energy_and_motion": "Ge 58%, O 42%"}, {"frequency_cm-1": 210, "symmetry": "Eg", "area_percent_of_strongest": null, "kinetic_energy_and_motion": "O 70%, Ge 30%"}, {"frequency_cm-1": 222, "symmetry": "Eg", "area_percent_of_strongest": null, "kinetic_energy_and_motion": "Ge 50%, O 50%"}, {"frequency_cm-1": 238, "symmetry": "A1g", "area_percent_of_strongest": null, "kinetic_energy_and_motion": "O 100%"}, {"frequency_cm-1": 393, "symmetry": "B2g", "area_percent_of_strongest": null, "kinetic_energy_and_motion": "O 100%"}, {"frequency_cm-1": 399, "symmetry": "B1g", "area_percent_of_strongest": null, "kinetic_energy_and_motion": "O 70%, Ge 30%"}, {"frequency_cm-1": 537, "symmetry": "Eg", "area_percent_of_strongest": null, "kinetic_energy_and_motion": "O 95%"}, {"frequency_cm-1": 661, "symmetry": "Eg", "area_percent_of_strongest": null, "kinetic_energy_and_motion": "O 85%; stretches Ge–O"}, {"frequency_cm-1": 749, "symmetry": "B1g", "area_percent_of_strongest": null, "kinetic_energy_and_motion": "O 88%; stretches Ge–O"}, {"frequency_cm-1": 780, "symmetry": "A1g", "area_percent_of_strongest": null, "kinetic_energy_and_motion": "O 100%; stretches Ge–O"}], "optical_modes_by_where_symmetry_allows_them": {"Raman": "2A1g + 3B1g + B2g + 4Eg", "infrared": "4A2u + 6Eu", "neither Raman nor infrared": "2A1u + A2g + 2B1u + 4B2u"}, "mean_electronic_permittivity_in_PBEsol": null}, "structure": {"origin_choice": 2, "cell": {"a": 5.557, "c": 9.805}, "sites": [["Cu", "8c", 0, 0, 0], ["Ge", "4b", 0, 0.25, 0.375], ["O", "16h", 0, 0.0094, 0.73]], "relaxed_in": "r²SCAN", "starting_structure": "a calculated one from the Materials Project"}, "ground_state": {"method": "r²SCAN", "program": "dft", "energy_above_hull_meV_per_atom": 42, "magnetic_order": "antiferromagnetic"}, "notes_on_the_results": {"notes": ["By the unsettled areas, the line of largest area, at 780 cm⁻¹ and of symmetry A1g, has an efficiency of 10351 × 10⁻⁹ per cm and steradian, and 46% of the area of all the lines. Together, they have 22399 × 10⁻⁹ per cm and steradian.", "In the vibration at 780 cm⁻¹, with the largest move of an atom taken as 0.1 Å, the first-order changes of length include +0.10 Å for Ge–O (1.77 Å long) and −0.07 Å for Cu–O (1.94 Å long).", "With a least direct gap of only 0.60 eV in PBEsol, the Raman strengths are rough, and in our test a gap of 1.2 eV gave ZnO the wrong strongest line. They grow fast as a gap narrows, so any error in the gap shows in them, and a laser of 2.33 eV that is near the real gap, or above it, gives other strengths, by resonance.", "A separate calculation of its harmonic spectrum, by frozen waves, found no imaginary mode at its own wavevectors.", "The remaining notes are on the crystal's structure and ground state.", "Without a U, the gap in r²SCAN of a compound with moments on an open d shell can be several times too narrow."]}, "run_times": {"this_property": ["r²SCAN finite-difference Γ-point phonons with their ground state (28 atoms, 60 k-points, spin-polarised): 34 min on 16 vCPUs (AMD EPYC).", "PBEsol single point (28 atoms, 32 k-points, spin-polarised): 30 s on 4 vCPUs (AMD EPYC).", "PBEsol single point (28 atoms, 128 k-points, spin-polarised): 26 s on 16 vCPUs (AMD EPYC).", "PBEsol DFPT Raman tensors and χ⁽²⁾ with their ground state (28 atoms, 48 k-points, 384-point k-mesh for the field's response in a reduced basis, spin-polarised): 1.7 h on 32 vCPUs (AMD EPYC).", "PBEsol single point with band energies, 3 runs (28 atoms, 128 k-points, spin-polarised): from 28 s (bands at 15 k-points) to 68 s (bands at 104 k-points) on 16 vCPUs (AMD EPYC), summing to 2.3 min.", "Together these used 64 vCPU-hours."]}}